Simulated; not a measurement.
{"formula": "Y3In3TiTe8", "space_group": "R-3m", "property": "Bader charges", "method": {"name": "r²SCAN+rVV10, with Bader's analysis of the density", "program": "our DFT code", "known_error": "In our tests on over 100 crystals, our DFT code's and VASP's mean charges of an element differed by 0.01 e in the median, and by about 0.3 e at most, in perchlorates, where our DFT code's match a calculation with all the electrons."}, "notes": ["Sites are numbered by element in the order of the structure's list, and are given only where an element's atoms differ by 0.05 e or more.", "A Bader charge is not an oxidation state: in a salt it's usually smaller, and in an alloy it also counts how the atoms share the space.", "Our own script averages the atoms' charges, and gives any maximum of the density on a bond between two like atoms of a non-metal or metalloid to those atoms.", "Electrons between the atoms, as in an electride, count as an atom's unless the density has a maximum there.", "The values leave out spin–orbit coupling.", "The remaining notes are on the crystal's structure and ground state.", "r²SCAN+rVV10 can give a metal moments that are too large, or that the real one lacks, and can choose the wrong order."], "caution": "The crystal's structure or ground state is in some doubt; see the notes after the results.", "values": {"mean_charges_e": {"Y": 1.81, "In": 0.61, "Ti": 1.53, "Te": -1.1}, "charges_of_unlike_sites_e": {"Te1": -1.17, "Te2": -1.07}, "mean_basin_volumes_Å3": {"Y": 16.5, "In": 27.6, "Ti": 12.0, "Te": 43.2}}, "structure": {"cell": {"a": 8.545, "c": 23.567}, "sites": [["Y", "9d", 0.5, 0, 0.5], ["In", "9e", 0.5, 0, 0], ["Ti", "3b", 0, 0, 0.5], ["Te", "6c", 0, 0, 0.2431], ["Te", "18h", 0.1556, 0.8444, 0.5722]], "relaxed_in": "r²SCAN+rVV10", "starting_structure": "a calculated one from the Alexandria database"}, "ground_state": {"method": "r²SCAN+rVV10", "program": "our DFT code", "energy_above_hull_meV_per_atom": 60, "magnetic_order": "ferromagnetic", "kind_of_order_is_decided_in_this_method": false}, "notes_on_the_results": {"notes": ["The remaining notes are on the crystal's structure and ground state.", "The magnetic order is undecided, since the lowest states are too close to rank with confidence.", "In its magnetic order, a distortion shifts atoms by up to 0.02 Å, which is averaged out in the structure that is given."]}, "run_times": {"this_property": ["Our DFT code, r²SCAN+rVV10 single point with Bader charges (30 atoms, 108 k-points, spin-polarised): 7.2 min on 16 vCPUs (AMD EPYC)."]}}